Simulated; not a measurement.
{"formula": "Sc4HfRu", "space_group": "P4/mmm", "property": "Mössbauer parameters", "of": {"nucleus": "99Ru"}, "method": {"name": "r²SCAN", "program": "dft", "known_error": "In our tests its isomer shifts missed 11 measured ones by 0.06 mm/s on average, of a range of 1.9."}, "notes": ["The parameters are for atoms at rest. Velocities are for the γ ray of 89.4 keV. The coupling is eQVzz, for the excited level's tabulated quadrupole moment Q of +231 mb (Stone, IAEA, INDC(NDS)-0833, 2021).", "The isomer shift is against Ru metal, from the density at the nucleus by a straight line that is fitted to the measured shifts of 11 sites. Four of those are complex ions, which we calculated in salts of our own choice. We haven't compared this nucleus's calculated couplings with measured ones.", "Spin–orbit coupling is left out, which can move the gradients at and beside Hf. In our tests it moved some heavy elements' by next to nothing, and Bi's in Bi₂Se₃ by over half."], "structure": {"cell": {"a": 3.233, "c": 12.585}, "sites": [["Sc", "2g", 0, 0, 0.3796], ["Sc", "2h", 0.5, 0.5, 0.1719], ["Hf", "1a", 0, 0, 0], ["Ru", "1d", 0.5, 0.5, 0.5]], "relaxed_in": "r²SCAN", "starting_structure": "a calculated one from the Alexandria database"}, "values": {"sites": {"Ru": {"isomer_shift_mm_per_s": -0.02, "quadrupole_coupling_mm_per_s": 0.42, "Vzz_1e21_V_per_m2": 5.4, "asymmetry": 0, "Vzz_axis": "along c"}}}, "ground_state": {"method": "r²SCAN", "program": "dft", "energy_above_hull_meV_per_atom": 79, "magnetic_order": "none"}, "notes_on_the_results": {"notes": ["By Löwdin's projections, Ru's d orbitals hold 7.58 electrons, and dxy + dx²−y² − (dxz + dyz)/2 − dz² is −0.09, with z along the axis of Vzz. These counts move charge from anions to cations, so they compare only between sites with like neighbours, and to about 0.03 electron. A positive imbalance makes Vzz more positive, but uneven p orbitals, which aren't counted, often outweigh it."]}, "run_times": {"this_property": ["r²SCAN single point with electric field gradients (6 atoms, 3,240 k-points): 15 s on 16 vCPUs (AMD EPYC).", "r²SCAN single point with electric field gradients (6 atoms, 1,452 k-points): 22 s on 4 vCPUs (AMD EPYC).", "r²SCAN single point (6 atoms, 676 k-points): 18 s on 4 vCPUs (AMD EPYC).", "Together these used 6.7 vCPU-minutes."]}}